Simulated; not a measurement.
{"formula": "Zr7O11N2", "space_group": "P1", "property": "large polarons", "method": {"name": "r²SCAN, by Fröhlich's model and Feynman's solution of it, from the band masses, the Born charges and the vibrations at Γ", "program": "dft", "known_error": "In our tests on six simple semiconductors and halides, the electrons' coupling lay within 20% of the value that follows from measurements in five (listed by Devreese, arXiv:cond-mat/0004497) and was half of it in CuCl (whose measured phonon we took from memory), and holes, edges of d or f bands and compounds of Pb, Bi or Po weren't tested."}, "notes": ["Masses are in electron masses, at the polar phonons' energy from each band edge, and α is the Fröhlich coupling. The model leaves out short-range forces, which can trap a carrier whatever its α.", "Here k is in the reciprocal vectors of the cell that is given.", "The remaining notes are on the crystal's structure and ground state.", "The gap in r²SCAN is typically 20 to 30% too narrow, by our tests."], "values": {"electron_frohlich_coupling": null, "electron_polaron_binding_meV": null, "electron_polaron_mass_m_e": null, "hole_frohlich_coupling": 5.66, "hole_polaron_binding_meV": null, "hole_polaron_mass_m_e": null, "mean_longitudinal_polar_phonon_meV": 74}, "structure": {"cell": {"a": 8.08, "b": 8.09, "c": 8.12, "alpha": 72.8, "beta": 72.28, "gamma": 72.46}, "sites": [["Zr", "1a", 0, 0, 0], ["Zr", "1a", 0.0128, 0.8403, 0.6352], ["Zr", "1a", 0.0834, 0.5769, 0.284], ["Zr", "1a", 0.1568, 0.3866, 0.9206], ["Zr", "1a", 0.2127, 0.1876, 0.5854], ["Zr", "1a", 0.3302, 0.9456, 0.2369], ["Zr", "1a", 0.3958, 0.6948, 0.8932], ["Zr", "1a", 0.4401, 0.5077, 0.5375], ["Zr", "1a", 0.5212, 0.317, 0.1823], ["Zr", "1a", 0.6052, 0.1012, 0.7932], ["Zr", "1a", 0.6917, 0.8857, 0.4111], ["Zr", "1a", 0.7474, 0.702, 0.0441], ["Zr", "1a", 0.8064, 0.491, 0.7146], ["Zr", "1a", 0.893, 0.2254, 0.3389], ["O", "1a", 0.1144, 0.0537, 0.4419], ["O", "1a", 0.1201, 0.144, 0.1164], ["O", "1a", 0.2007, 0.9408, 0.7674], ["O", "1a", 0.2087, 0.8007, 0.1162], ["O", "1a", 0.2517, 0.7353, 0.4468], ["O", "1a", 0.2734, 0.5959, 0.7648], ["O", "1a", 0.2855, 0.4717, 0.0779], ["O", "1a", 0.308, 0.4175, 0.392], ["O", "1a", 0.442, 0.0655, 0.4048], ["O", "1a", 0.4829, 0.1453, 0.0586], ["O", "1a", 0.5147, 0.871, 0.9381], ["O", "1a", 0.5668, 0.7644, 0.2734], ["O", "1a", 0.5793, 0.7004, 0.6296], ["O", "1a", 0.6401, 0.3881, 0.3508], ["O", "1a", 0.6489, 0.351, 0.6932], ["O", "1a", 0.7791, 0.1266, 0.1886], ["O", "1a", 0.8849, 0.7921, 0.1945], ["O", "1a", 0.9213, 0.6901, 0.509], ["O", "1a", 0.9503, 0.5985, 0.8249], ["O", "1a", 0.9504, 0.4746, 0.1572], ["O", "1a", 0.9843, 0.3671, 0.4853], ["O", "1a", 0.9962, 0.263, 0.8232], ["N", "1a", 0.3509, 0.2653, 0.7179], ["N", "1a", 0.6274, 0.5181, 0.9774], ["N", "1a", 0.7751, 0.0211, 0.5471], ["N", "1a", 0.8458, 0.9315, 0.8737]], "relaxed_in": "r²SCAN", "starting_structure": "a calculated one from the Materials Project"}, "ground_state": {"method": "r²SCAN", "program": "dft", "energy_above_hull_meV_per_atom": 36, "magnetic_order": "none"}, "notes_on_the_results": {"notes": ["ε∞ is 5.54 and ε₀ is 31.1, and 1/ε∞ − 1/ε₀, as a mean over directions, is 0.148. The longitudinal polar modes that screen most lie between 47 and 92 meV.", "Electrons, at the zone-boundary point k = (0, 0.5, 0): the conductivity mass is 7.1, and α uses ⟨√m⟩² = 4.4. Summed over the polar modes, α is 4.29, and with a mean phonon of 74 meV the length √(ħ/2mω) is 3.4 Å. The polaron is bound by 340 meV, and its mass is 21. By direction and band, the masses run from about 2.9 to 10 or more, so one mass stands for them only roughly. So heavy a carrier, with so short a length, may really be a small polaron, which this model doesn't describe. Many carriers would lie further from the edge than the band was followed, so the conductivity mass and the polaron's mass are rough. The band is no ellipsoid, and by a rough estimate its warping could change the polaron's mass by over a fifth. None of these numbers for the electrons counts as a value, since in r²SCAN another valley at a point near k = (0.5, 0.15, −0.13), or a flat stretch of the band, lies within 0.05 eV of their edge, and the model leaves that out.", "Holes, at the zone-boundary point k = (0.5, 0.5, 0): the conductivity mass is 9.3, and α uses ⟨√m⟩² = 7.7. Summed over the polar modes, α is 5.66, and with a mean phonon of 75 meV the length √(ħ/2mω) is 2.6 Å. The polaron is bound by 467 meV, and its mass is 73. With the band's anisotropy, the coupling adds to the polaron's mass, to first order, as α = 7.09 would in a round band. By direction and band, the masses run from about 3.1 to 32 or more, so one mass stands for them only roughly. The polaron's binding and mass count as no value, since so strongly coupled a carrier may well trap itself and hop, which a large polaron's model doesn't describe. Many carriers would lie further from the edge than the band was followed, so the conductivity mass and the polaron's mass are rough. At the zone-boundary point k = (0, 0.5, 0) the valence bands are within 0.04 eV of this edge, so these carriers' values are rough.", "Each band within 0.12 eV of an edge is calculated out to 0.4 Å⁻¹ from it, and interpolated smoothly between the calculated directions. The conductivity mass is from the carriers' mean squared speed in those bands, by Boltzmann's weights. Their kT is set to two fifths of the phonons' energy, so that a parabolic band's current would be carried at that energy.", "For the coupling and the range of masses, a band is taken as a parabola in each direction, which understates α and the polaron's mass where it flattens further out. Where it doesn't reach the phonons' energy, the parabola is fitted where it comes nearest to that, and is rough. In the coupling, a split-off band counts by its Boltzmann factor at 300 K, or is left out if it's over 0.04 eV away and flat in some direction. A polaron's mass is the conductivity mass times the factor that Feynman's whole solution gives for the ellipsoid that best fits its band."]}, "run_times": {"this_property": ["r²SCAN DFPT Γ-point phonons, permittivity and Born charges with their ground state (40 atoms, 3×3×3 k-mesh, further k-points of its own for the field's response): 5.8 min on 16 vCPUs (Intel Xeon 6975P-C).", "r²SCAN single point with band energies, 6 runs (40 atoms, 3×3×3 k-mesh): from 15 s (bands at 1 k-point) to 1.9 min (bands at 189 k-points) on 16 vCPUs, summing to 5.1 min.", "Together these used 2.9 vCPU-hours."]}}